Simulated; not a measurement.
{"formula": "Zn2TeS", "space_group": "Cm", "property": "large polarons", "method": {"name": "r²SCAN, by Fröhlich's model and Feynman's solution of it, from the band masses, the Born charges and the vibrations at Γ", "program": "dft", "known_error": "In our tests on six simple semiconductors and halides, the electrons' coupling lay within 20% of the value that follows from measurements in five (listed by Devreese, arXiv:cond-mat/0004497) and was half of it in CuCl (whose measured phonon we took from memory), and holes, edges of d or f bands and compounds of Pb, Bi or Po weren't tested."}, "notes": ["Spin–orbit coupling is left out. Where an edge is made of the levels of Te, other than s levels, it can change that carrier's mass severalfold, and the other values change with the mass.", "Masses are in electron masses, at the polar phonons' energy from each band edge, and α is the Fröhlich coupling. The model leaves out short-range forces, which can trap a carrier whatever its α.", "The remaining notes are on the crystal's structure and ground state.", "The gap in r²SCAN is typically 20 to 30% too narrow, by our tests."], "structure": {"cell": {"a": 13.464, "b": 4.078, "c": 7.037, "beta": 100.39}, "sites": [["Zn", "2a", 0, 0, 0], ["Zn", "2a", 0.2278, 0, 0.748], ["Zn", "2a", 0.4718, 0, 0.4433], ["Zn", "2a", 0.7437, 0, 0.2031], ["Te", "2a", 0.4256, 0, 0.7915], ["Te", "2a", 0.6692, 0, 0.5256], ["S", "2a", 0.1784, 0, 0.0482], ["S", "2a", 0.921, 0, 0.275]], "relaxed_in": "r²SCAN", "starting_structure": "a calculated one from the Alexandria database"}, "values": {"electron_frohlich_coupling": 0.384, "electron_polaron_binding_meV": 13, "electron_polaron_mass_m_e": 0.17, "hole_frohlich_coupling": 0.739, "hole_polaron_binding_meV": 25, "hole_polaron_mass_m_e": 0.44, "mean_longitudinal_polar_phonon_meV": 33}, "ground_state": {"method": "r²SCAN", "program": "dft", "energy_above_hull_meV_per_atom": 50, "magnetic_order": "none"}, "notes_on_the_results": {"notes": ["ε∞ is 6.77 and ε₀ is 10.0, and 1/ε∞ − 1/ε₀, as a mean over directions, is 0.0479. The longitudinal polar modes that screen most lie between 24 and 39 meV.", "Electrons, at Γ: the conductivity mass is 0.16, and α uses ⟨√m⟩² = 0.16. Summed over the polar modes, α is 0.38, and with a mean phonon of 33 meV the length √(ħ/2mω) is 27.1 Å. The polaron is bound by 12.9 meV, and its mass is 0.17.", "Holes, at Γ: the conductivity mass is 0.35, and α uses ⟨√m⟩² = 0.59. Summed over the polar modes, α is 0.74, and with a mean phonon of 33 meV the length √(ħ/2mω) is 13.9 Å. The polaron is bound by 24.9 meV, and its mass is 0.44. With the band's anisotropy, the coupling is taken to add to the polaron's mass as α = 1.34 would in a round band. By direction and band, the masses run from about 0.11 to 8.7 or more, so one mass stands for them only roughly."]}, "run_times": {"this_property": ["r²SCAN DFPT Γ-point phonons, permittivity and Born charges with their ground state (8 atoms, 80 k-points, 640-point k-mesh for the density and further k-points of its own for the field's response): 95 s on 16 vCPUs (AMD EPYC).", "r²SCAN single point with band energies (8 atoms, 60 k-points, bands at 105 k-points): 28 s on 4 vCPUs (AMD EPYC).", "Together these used 27 vCPU-minutes."]}}